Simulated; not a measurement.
{"formula": "La8CoNi2", "space_group": "C2/m", "property": "electric field gradients and quadrupole couplings", "method": {"name": "r²SCAN", "program": "our DFT code", "known_error": "These runs use our DFT code's usual PAW data, as the ground state did."}, "notes": ["The gradients are for atoms at rest. Vzz is the tensor's principal value of largest size. A coupling is the size of eQVzz/h, for the isotope's tabulated quadrupole moment Q (Stone, IAEA, INDC(NDS)-0833, 2021). A site's number counts its element's sites in the structure's order.", "The gradients are those of the magnetic state, whose order, uneven filling of the orbitals or slight distortion can give a site a gradient or an asymmetry that the structure's symmetry forbids. Where it makes a site's atoms differ, the largest is given. An NQR line leaves out the hyperfine field of that order, which would split it.", "The remaining notes are on the crystal's structure and ground state.", "r²SCAN puts the magnetic metals Cr, Fe and Co too low in energy beside many of their compounds, so one that has been made can seem unstable, most of all where that element is among its competing phases."], "caution": "Some of these results are doubtful; see the notes after them.", "values": {"sites": {"La1": {"Vzz_1e21_V_per_m2": 5.4, "asymmetry": 0.11, "isotope": "139La", "quadrupole_coupling_size_MHz": 26.9, "highest_NQR_line_MHz": 5.76}, "La2": {"Vzz_1e21_V_per_m2": -5.97, "asymmetry": 0.42, "isotope": "139La", "quadrupole_coupling_size_MHz": 29.8, "highest_NQR_line_MHz": 6.26}, "La3": {"Vzz_1e21_V_per_m2": 3.35, "asymmetry": 0.93, "isotope": "139La", "quadrupole_coupling_size_MHz": 16.7, "highest_NQR_line_MHz": 3.24}, "La4": {"Vzz_1e21_V_per_m2": -11.8, "asymmetry": 0.3, "isotope": "139La", "quadrupole_coupling_size_MHz": 58.6, "highest_NQR_line_MHz": 12.4}, "Co": {"Vzz_1e21_V_per_m2": -10.2, "asymmetry": 0.35, "Vzz_axis": "along a", "isotope": "59Co", "quadrupole_coupling_size_MHz": 104, "highest_NQR_line_MHz": 21.9}, "Ni": {"Vzz_1e21_V_per_m2": 5.62, "asymmetry": 0.55, "isotope": "61Ni", "quadrupole_coupling_size_MHz": 22.0, "highest_NQR_line_MHz": 11.5}}}, "structure": {"cell": {"a": 19.528, "b": 3.868, "c": 9.026, "beta": 93.48}, "sites": [["La", "4i", 0.1007, 0, 0.5467], ["La", "4i", 0.1547, 0, 0.9676], ["La", "4i", 0.2739, 0, 0.6677], ["La", "4i", 0.4883, 0, 0.8053], ["Co", "2a", 0, 0, 0], ["Ni", "4i", 0.33, 0, 0.27]], "relaxed_in": "r²SCAN", "starting_structure": "a calculated one from the Alexandria database"}, "ground_state": {"method": "r²SCAN", "program": "our DFT code", "energy_above_hull_meV_per_atom": 39, "magnetic_order": "ferrimagnetic", "kind_of_order_is_decided_in_this_method": false}, "notes_on_the_results": {"notes": ["By Löwdin's projections in our DFT code, Co's d orbitals hold 7.99 electrons, and dxy + dx²−y² − (dxz + dyz)/2 − dz² is +0.01, with z along the axis of Vzz. These counts move charge from anions to cations, so they compare only between sites with like neighbours, and to about 0.03 electron. A positive imbalance makes Vzz more positive, but uneven p orbitals, which aren't counted, often outweigh it.", "The gradient at Ni is less sure than the known error says. In our repeats of gradients over 0.3 × 10²¹ V/m² that passed our other checks, our DFT code's and VASP's sizes differed by over a quarter at 17 of 48 sites of Ni, against 4% of the sites of most other elements.", "At La1, La2, La3, La4 and Ni, a coarser mesh of k-points may change the gradient by up to a quarter, or by 0.04 × 10²¹ V/m² where it is small.", "Where the asymmetry is near 1, Vzz's sign and axis say little.", "The remaining notes are on the crystal's structure and ground state.", "The magnetic order is undecided, since the lowest states are too close to rank with confidence. DFT often gives a metal weak moments that the real one lacks, so this one's may not be real."]}, "run_times": {"this_property": ["Our DFT code, r²SCAN single point with electric field gradients (11 atoms, 576 k-points, spin-polarised): 4.1 min on 16 vCPUs (Intel Xeon).", "Our DFT code, r²SCAN single point with electric field gradients on a coarser k-mesh as a check (11 atoms, 270 k-points, spin-polarised): 3.7 min on 16 vCPUs (Intel Xeon).", "Our DFT code, r²SCAN single point, 2 runs (11 atoms, 270 k-points, spin-polarised): 4.0 to 12 min each on 16 vCPUs (AMD EPYC).", "Together these used 6.3 vCPU-hours."]}}